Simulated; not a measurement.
{"fragment": "CH2", "formula": "CH2", "covered_by": "Si*, 25 in the cell, or 15.8 a nm²", "face": "PtSi(011)", "about": "Part of a network of reactions for the thermal atomic layer deposition of PtSi on itself. The slab was cut from the crystal at rev-vdW-DF2's lattice (a = 5.657, b = 3.626, c = 5.967 Å), and is 8.2 Å thick, with its lowest 50% of atoms held and Si outermost. In rev-vdW-DF2 it had the lowest surface energy of 37 endings of 9 low-index faces that aren't polar, each in its smallest cell, at chemical potentials midway between those of the film's equilibria with its two neighbouring solids. In rev-vdW-DF2's tests of this slab with Cl, CO and an adatom, a finer k-mesh than the energies' moved an energy of adsorption by up to 0.02 eV (1.4%), and more held layers by 0.11 eV (9.7%), where the percentages are of those energies' mean size.", "method": "Plane-wave PAW DFT in our DFT code. rev-vdW-DF2 made the structures and vibrations, from starts that learned potentials proposed, and r²SCAN+rVV10, optB88-vdW and RPBE are single points on those structures. optB88-vdW is close kin to rev-vdW-DF2, so their agreement shows little. RPBE has no dispersion, so it binds large fragments too weakly, to the slab and to each other. A star marks what is adsorbed. Energies are electronic, with no zero-point energy unless they say so. PET-MAD ran with D3 dispersion. The slab is Pt48Si48, with its lowest 48 atoms held, in a cell of 1.58 nm² by 25 Å, with a dipole correction. Its k-mesh is 2×2 shifted for structures and 2×2 shifted for energies, which are extrapolated from a Gaussian smearing of 0.2 eV. Each energy had a search for lower electronic states. rev-vdW-DF2's also tested for a magnet, and the other methods have spin only where it found one. In a bond or a structure the slab's atoms are marked (s) and the layer's (l), and z is from the slab's highest atom under the layer alone. Atoms count as bonded within 1.22 times the sum of their covalent radii plus 0.1 Å, and hollows of different stacking aren't told apart. Wavenumbers are with the slab held still, so by the reduced mass the stretch of a bond to one of its atoms is too low, by up to about half where that atom is much the lighter. The layer is held still too, so the stretch of a heavy atom's bond to one of its light atoms can be several times too low. The layer serves as the surface. Its atoms stay near their places in the lowest arrangement found in which all touch the slab, and none of the slab's moves by over about 1.8 Å. Each energy is taken against that layer alone. Whatever the equation names is added to the whole layer. Whether such a layer would form, or last at a process's temperature, isn't tested here.", "the_layer_alone_in_rev-vdW-DF2": {"copies_by_their_bonds": {"Si to 1 Pt and 1 Si": 13, "Si to 1 Si": 7, "Si to 1 Pt and 2 Si": 2, "Si to 2 Pt and 1 Si": 2, "no bond to the slab": 1}, "contacts_of_bonding_length_between_copies": {"Si–Si": 39}, "it_rebuilds_the_face": "It moves atoms of the slab by up to about 0.8 Å."}, "known_errors": ["Against 9 binding energies of H, O and small molecules on Ru, Rh and Ir, derived from measurements, the mean absolute error was 0.33 eV (29% of the mean size) in rev-vdW-DF2, 0.49 (43%) in r²SCAN+rVV10, 0.33 (29%) in optB88-vdW and 0.29 (25%) in RPBE. In rev-vdW-DF2, all of them were too strong. RPBE's error is mostly that of NH₃ and two alkanes, which it binds too weakly or not at all. In rev-vdW-DF2, 7 differences between them of over 0.2 eV (0.61 on average) were 25% off, and 100% had the right sign. So rev-vdW-DF2 missed our pass mark (0.2 eV and 25%, with differences under 50% off and 85% right in sign). Trends between faces are barely tested. No measured case had a halogen, a precursor or a large ligand, or was on Mo or a compound.", "That check is of clean faces. Among spectators only two values were checked, water's binding among O on Ru and CO's barrier to burning among O on Rh (with 0.44 of a layer, against the measured 0.5), and the mean absolute error was 0.18 eV (20% of the mean size) in rev-vdW-DF2, 0.33 (37%) in r²SCAN+rVV10, 0.18 (21%) in optB88-vdW and 0.27 (30%) in RPBE. These are too few for a pass.", "A lower arrangement may exist. A fragment that is no step's reactant has seldom had such a start.", "Of 161 random states and tops on covered faces, a search twice as long from another seed found one lower by over 0.1 eV for 29 (18%), by 1.12 eV at most, and only a higher one for 25. It found one for 1 of the 2 that had none.", "In 14 random cases with no spin in the narrower cells, VASP's r²SCAN+rVV10 gave the saddles' heights over their two ends within 0.008 eV of this program's on average (1.0% of their mean size), and 0.04 eV at worst."], "search": "The learned potential PET-MAD relaxed 32 starts, and then 16 changes to the lowest. Another learned potential relaxed the lowest again, with more starts. DFT relaxed 3 of the proposed structures.", "reaction": "CH4(g) → CH2* + H2(g)", "its_energy_eV": {"covered": {"rev-vdW-DF2": 0.3, "r²SCAN+rVV10": 0.28, "optB88-vdW": 0.31, "RPBE": 0.75, "range": "0.47 eV, 115% of their mean size (0.03 eV without RPBE)", "signs": "agree"}, "clean": {"rev-vdW-DF2": 0.94, "r²SCAN+rVV10": 0.92, "optB88-vdW": 0.95, "RPBE": 1.31}}, "rise_from_the_clean_face_eV": {"rev-vdW-DF2": -0.64, "r²SCAN+rVV10": -0.63, "optB88-vdW": -0.65, "RPBE": -0.56, "range": "0.09 eV, 15% of their mean size (0.02 eV without RPBE)", "signs": "agree"}, "in_rev-vdW-DF2": {"bonded": "C to 2 Si", "bonded_on_the_clean_face": "C to 1 Pt and 1 Si", "bonds_to_the_slab_Å": {"C1–Si(l)": [1.91, 1.91]}, "own_bonds_Å": {"C1–H2": 1.1, "C1–H3": 1.1}, "bader_charge_e": -1.26, "bader_charges_e": {"C1": -1.34, "H2": 0.04, "H3": 0.04}, "work_function_eV": {"the_layer_alone": 4.58, "with_it": 4.47}, "wavenumbers_cm-1": "233 526 537 627 866 927 1328 2942 3009", "structure_Å": "C1 0.00 0.00 3.06; H2 0.01 -0.92 3.67; H3 0.23 0.86 3.71; Si(l) -1.69 0.18 2.20; Si(l) 1.17 -0.23 1.57"}, "doubts": ["Some of these results are doubtful; see the notes after them."], "notes_on_the_results": {"doubts": ["In rev-vdW-DF2 1 of 4 starts of CH2* on the clean face didn't stay as they were. The lowest of those moved an atom of the surface by 1.7 Å, 0.03 eV below the given state, which may be short-lived."]}, "run_times": ["a search for a fragment's layers with the learned potential PET-MAD (124 atoms): 2,722 s on 16 vCPUs (AMD EPYC).", "anneals by molecular dynamics, and relaxations with a learned potential, and not DFT (121 atoms): 119 s on one shared H100.", "relaxations with a learned potential, and not DFT, 2 runs (121 to 124 atoms): 1 to 15 s each on one shared H100.", "rev-vdW-DF2 relaxation of a slab in our DFT code, 8 runs (121 to 124 atoms): 97 to 304 s each on 16 vCPUs (AMD EPYC, Intel Xeon).", "rev-vdW-DF2 single point on a slab in our DFT code, with a search for lower electronic states, 3 runs (121 to 124 atoms): 32 to 350 s each on 16 vCPUs (AMD EPYC).", "a search for a fragment's poses with the learned potential PET-MAD (124 atoms): 280 s on 16 vCPUs (AMD EPYC).", "r²SCAN+rVV10 single point on a slab in our DFT code, with a search for lower electronic states, 2 runs (121 to 124 atoms): 257 to 343 s each on 16 vCPUs (AMD EPYC, Intel Xeon).", "optB88-vdW single point on a slab in our DFT code, with a search for lower electronic states, 2 runs (121 to 124 atoms): 45 to 61 s each on 16 vCPUs (AMD EPYC).", "RPBE single point on a slab in our DFT code, with a search for lower electronic states, 2 runs (121 to 124 atoms): 37 to 42 s each on 16 vCPUs (AMD EPYC).", "rev-vdW-DF2 force constants of an adsorbate by finite differences in our DFT code (124 atoms): 598 s on 16 vCPUs (AMD EPYC)."]}